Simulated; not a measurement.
{"formula": "Fr2PtBi2", "space_group": "Cmcm", "property": "electric field gradients and quadrupole couplings", "method": {"name": "r²SCAN+rVV10", "program": "dft", "known_error": "In our tests on 74 crystals, 83 quadrupole couplings of various elements lay typically 10% from the measured ones, and within 25% four times in five, though small ones can be far off."}, "notes": ["The gradients are for atoms at rest. Vzz is the tensor's principal value of largest size. A coupling is the size of eQVzz/h, for the isotope's tabulated quadrupole moment Q (Stone, IAEA, INDC(NDS)-0833, 2021, and for Bi arXiv:2503.19488). A site's number counts its element's sites in the structure's order. The gradients are calculated with harder PAW data than usual, which can change the gradients at elements other than Bi by about a tenth.", "Spin–orbit coupling is left out, which can move the gradients at and beside Pt and Bi. In our tests it moved some heavy elements' by next to nothing, and Bi's in Bi₂Se₃ by over half.", "The remaining notes are on the crystal's structure and ground state.", "Nearly all the compounds of Fr from which the hull is built are copies of like elements' compounds, so a missing competing phase is likelier than usual.", "Without spin–orbit coupling, the gap in r²SCAN+rVV10 of a compound of Pb, Bi or Po can be far wider than the real one, as it is in PbTe and Bi₂Te₃."], "structure": {"cell": {"a": 7.69, "b": 15.227, "c": 7.11}, "sites": [["Fr", "4c", 0, 0.1935, 0.25], ["Fr", "4c", 0, 0.6094, 0.25], ["Pt", "4a", 0, 0, 0], ["Bi", "8g", 0.1933, 0.903, 0.25]], "relaxed_in": "r²SCAN+rVV10", "starting_structure": "a guess, made by putting other elements into another crystal's structure, with its cell estimated from like compounds, by learned potentials and a fit to DFT's volumes"}, "values": {"sites": {"Fr1": {"Vzz_1e21_V_per_m2": 19.4, "asymmetry": 0.34}, "Fr2": {"Vzz_1e21_V_per_m2": 1.56, "asymmetry": 0.77}, "Pt": {"Vzz_1e21_V_per_m2": null}, "Bi": {"Vzz_1e21_V_per_m2": 54.5, "asymmetry": 0.14, "Vzz_axis": "at 69° to its shortest bond (to Pt)", "isotope": "209Bi", "quadrupole_coupling_size_MHz": 556, "highest_NQR_line_MHz": 92.5}}}, "ground_state": {"method": "r²SCAN+rVV10", "program": "dft", "energy_above_hull_meV_per_atom": 0, "magnetic_order": "none"}, "notes_on_the_results": {"notes": ["In 10²¹ V/m², Vzz comes out as +21.7 (asymmetry 0.42) at Pt. That isn't given as a value, since it's what is left of large parts that cancel, on which our codes have disagreed.", "Among the atoms of Bi, Vzz lies along 2 different directions.", "By Löwdin's projections, Bi's p orbital along the axis of Vzz holds 1.03 electrons, and the two across it 1.35 each on average. These counts move charge from anions to cations, so they compare only between sites with like neighbours, and to about 0.03 electron. In our tests such counts followed large changes of a gradient, but not always those of about 10%."]}, "run_times": {"this_property": ["r²SCAN+rVV10 single point with electric field gradients (10 atoms, 90 k-points, 800 eV cutoff): 2.2 min on 4 vCPUs (Intel Xeon).", "r²SCAN+rVV10 single point (10 atoms, 90 k-points): 67 s on 4 vCPUs (Intel Xeon).", "Together these used 13 vCPU-minutes."]}}